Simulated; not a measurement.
{"formula": "C26H16N8O2", "space_group": "P-1", "property": "effective masses", "method": {"name": "r²SCAN+rVV10 without spin–orbit coupling or phonons, as the bare bands' conductivity masses, averaged over each edge's carriers at 300 K", "program": "The DFT code and BoltzTraP2 26.3.1"}, "notes": ["A carrier's mass is the harmonic mean over directions.", "The distance to the next band is the least at one k-point, among the states within 0.1 eV of the edge.", "A density-of-states mass gives the effective density of states at 300 K, and can lie under the conductivity mass where a band isn't parabolic.", "Values are capped at 50 mₑ. A heavier mass is only rough, and the interpolation's noise can make it far too light.", "Coordinates of k are in the reciprocal axes of the conventional cell."], "caution": "Some of these results are doubtful; see the notes after them.", "values": {"electron_mass_mₑ": 2.7, "electron_masses_by_direction_mₑ": {"at 16° from [1−10]": 1.3, "at 12° from [10−1]": 3.5, "at 15° from [111]": 21}, "electron_density_of_states_mass_mₑ": 3.1, "effective_density_of_conduction_states_at_300_K_per_cm3": 1.4e+20, "conduction_bottom_at": "zone-boundary point k = (0, 0.5, 0.5)", "distance_to_the_next_conduction_band_eV": 2.72, "hole_mass_mₑ": 39, "hole_masses_by_direction_mₑ": {"at 18° from the normal to the ac plane": 25, "at 13° from [10−1]": 38, "at 8° from [111]": "over 50"}, "hole_density_of_states_mass_mₑ": 14, "effective_density_of_valence_states_at_300_K_per_cm3": 1.3e+21, "valence_top_at": "zone-boundary point k = (0.5, 0, 0.5)", "distance_to_the_next_valence_band_eV": 0.04}, "structure": {"cell": {"a": 7.542, "b": 8.562, "c": 9.505, "alpha": 74.49, "beta": 80.13, "gamma": 61.67}, "sites": [["C", "2i", 0.0292, 0.2635, 0.1115], ["C", "2i", 0.0601, 0.939, 0.2186], ["C", "2i", 0.0804, 0.0947, 0.2127], ["C", "2i", 0.1307, 0.7975, 0.3382], ["C", "2i", 0.1717, 0.1058, 0.3254], ["C", "2i", 0.2238, 0.8092, 0.4492], ["C", "2i", 0.2474, 0.9608, 0.4451], ["C", "2i", 0.3054, 0.3461, 0.6555], ["C", "2i", 0.395, 0.3198, 0.7843], ["C", "2i", 0.4113, 0.0167, 0.8749], ["C", "2i", 0.4368, 0.4615, 0.7928], ["C", "2i", 0.4472, 0.1606, 0.8916], ["C", "2i", 0.4613, 0.8621, 0.9794], ["H", "2i", -0.0054, 0.9281, 0.131], ["H", "2i", 0.0713, 0.5642, 0.0696], ["H", "2i", 0.1174, 0.6746, 0.3476], ["H", "2i", 0.2027, 0.3306, 0.352], ["H", "2i", 0.2794, 0.6952, 0.5411], ["H", "2i", 0.3195, 0.9669, 0.5314], ["H", "2i", 0.3433, 0.0326, 0.7771], ["H", "2i", 0.4344, 0.7538, 0.965], ["O", "2i", 0.0573, 0.6883, 0.0132], ["N", "2i", 0.0808, 0.3685, 0.1588], ["N", "2i", 0.1703, 0.2706, 0.2883], ["N", "2i", 0.2353, 0.3675, 0.5485], ["N", "2i", 0.4711, 0.5793, 0.7943]], "relaxed_in": "r²SCAN+rVV10", "starting_structure": "a measured one from the Crystallography Open Database"}, "ground_state": {"method": "r²SCAN+rVV10", "program": "dft", "energy_above_hull_meV_per_atom": 307, "magnetic_order": "none"}, "notes_on_the_results": {"notes": ["Holes, whose edge lies at the zone-boundary point k = (0.5, 0, 0.5): 24.7 mₑ at 18° from the normal to the ac plane, 37.5 at 13° from [10−1] and 110 at 8° from [111], with a harmonic mean of 39.4. Their density-of-states mass, with all bands and valleys, is 14.1 mₑ. At the edge's own wavevector, the next band lies 0.09 eV lower. Among the states within 0.1 eV of the edge, that vertical distance falls to about 0.04 eV.", "The gap of these bands, 0.30 eV, is well under HSE06's with spin–orbit coupling, 0.86, so their edges may be other states than the real ones, or have other shapes.", "The remaining notes are on the crystal's structure and ground state.", "Its volume ends 7% smaller than in the measured structure from which it began. The calculation leaves out thermal and zero-point expansion.", "In r²SCAN+rVV10, a gap as narrow as this crystal's is often half the real one, or less."], "on_the_method": {"known_error": "We have no test on crystals of molecules or on bands as narrow as its holes', whose masses depend strongly on the functional, and whose real carriers often hop as small polarons."}}, "run_times": {"this_property": ["r²SCAN+rVV10 single point with band energies, 6 runs (52 atoms, 48 k-points): from 18 s (bands at 1 k-point) to 95 s (bands at 320 k-points) on 16 vCPUs (Intel Xeon), summing to 4.7 min.", "BoltzTraP2, band interpolation and Boltzmann transport (52 atoms, 3 bands, 459 irreducible k-points): 4 s on 4 vCPUs (Intel Xeon).", "Together these used 75 vCPU-minutes."]}}